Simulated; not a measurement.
{"material": "amorphous Sn₆₆In₁₆Si₁₂Zn₆ oxide", "family": "amorphous oxide semiconductors", "design": {"base": "Sn", "second": "Zn", "second_percent": 6, "third": "In", "third_percent": 16, "fourth": "Si", "fourth_percent": 12}, "nominal_atomic_percent": {"In": 5.59, "O": 65.03, "Si": 4.2, "Sn": 23.08, "Zn": 2.1}, "method": "The learned potential PET-MAD-S 1.6 cooled 6 melts of about 100 atoms (starting temperature 3200 to 4000 K) at 70 to 87 K/ps, with its pressure corrected to DFT's, to 45% of their starting temperature, and then to 300 K in a few ps. r²SCAN+rVV10 then relaxed each glass's atoms and volume at 0 K. Springs kept the hot anions from pairing. So fast a quench leaves more disorder than a real glass has, and the composition may really crystallise or unmix. VASP then calculated the cells in r²SCAN+rVV10 at one k-point, without spin. A cell counts as relaxed if no force is over 0.15 eV/Å. A learned potential proposes how the ions follow a strain or a field, and directions in which it slides are pinned. That can leave one cell's modulus a fifth too high. The moduli are Voigt's averages, an upper bound. Neighbours are counted within 1.32 times the cation's usual distance to its three nearest anions, and their means are over the cations. The mean bond length averages each kind of bond's median. The formation energy is from the elements' crystals and molecules, whose runs had their own cutoff and k-meshes, with no correction. The electrons' responses are plain r²SCAN's. ε∞ is from our DFT code, by perturbation theory on a 3×3×3 mesh, with the cells as VASP had relaxed them. The ions' part of κ is VASP's, with Born charges from a finite field at one k-point. The spectrum is VASP's, of independent electrons on a 3×3×3 mesh, with the empty bands raised by HSE06's shift. Tauc's line is fitted where α is 30,000 to 200,000 per cm, and no gap is given where it ends well below the cells' lowest transitions. The index is at 633 nm, from our DFT code's ε∞, with that spectrum's dispersion.", "check_against_measurements": {"summary": "Against measurements on dense films and bulk glasses of oxides and oxynitrides, this method's mean error, and its root-mean-square error in a change, were: density 1% low and 5% (45 cases); Young's modulus 18% low and 21% (29 cases); index 1% high and 3% (34 cases); dielectric constant κ 3% low and 37% (76 cases); Tauc gap 13% low and 23% (31 cases, and 1 with no value). Over amorphous materials of all sorts, they were 1% high and 2% for 50 bond lengths, and 1% high and 13% for 53 coordination numbers. No formation energy or thermal conductivity was compared. Those cases had ε∞ from VASP's finite field at one k-point, so the index and κ with our DFT code's ε∞ haven't been compared with measurements.", "properties": {"density": {"bar": "met", "least_change_taken_as_resolved": "12%"}, "Young's modulus": {"bar": "missed, with an error in a change of 21% (23% among films), against a bar of 11% and 64% for predicting no change", "least_change_taken_as_resolved": "26%"}, "refractive index": {"bar": "missed, with an error in a change of 4.1% among films, against a bar of 3.5% and 19% for predicting no change", "least_change_taken_as_resolved": "7%"}, "dielectric constant κ": {"bar": "missed, with an error in a change of 37% (45% among films), against a bar of 15% and 90% for predicting no change", "least_change_taken_as_resolved": "57%"}, "mean bond length": {"bar": "missed, with an error in a change of 2.7% among films, against a bar of 2% and 22% for predicting no change", "least_change_taken_as_resolved": "4%"}, "mean coordination number": {"bar": "missed, with an error in a change of 13% (15% among films), against a bar of 10% and 69% for predicting no change", "least_change_taken_as_resolved": "17%"}}}, "density_g_per_cm3": {"mean": 6.189, "standard_error": 0.042, "cells": 6}, "youngs_modulus_gpa": {"mean": 122.844, "standard_error": 4.204, "cells": 6}, "refractive_index": {"mean": 2.087, "standard_error": 0.004, "cells": 4}, "static_dielectric_constant": {"mean": 14.405, "standard_error": 0.212, "cells": 4}, "tauc_gap_ev": {"mean": 2.407, "standard_error": 0.024, "cells": 4}, "mean_coordination": {"mean": 5.598, "standard_error": 0.034, "cells": 6}, "mean_bond_length_angstrom": {"mean": 2.05, "standard_error": 0.002, "cells": 6}, "formation_energy_ev_per_atom": {"mean": -1.877, "standard_error": 0.007, "cells": 6}, "reuss_lower_bound_on_youngs_modulus_gpa": 116.063, "neighbours": {"In": {"O": {"number": 5.765, "median_distance_angstrom": 2.171}}, "O": {"In": {"number": 0.504, "median_distance_angstrom": 2.171}, "Si": {"number": 0.26, "median_distance_angstrom": 1.639}, "Sn": {"number": 2.098, "median_distance_angstrom": 2.073}, "Zn": {"number": 0.147, "median_distance_angstrom": 2.037}}, "Si": {"O": {"number": 4.04, "median_distance_angstrom": 1.639}}, "Sn": {"O": {"number": 5.913, "median_distance_angstrom": 2.073}}, "Zn": {"O": {"number": 4.75, "median_distance_angstrom": 2.037}}}, "spectrum": {"note": "Near and below the gap it includes the defect states that so fast a quench leaves.", "photon_energy_ev": [1.4, 1.9, 2.4, 2.9, 3.4, 3.9, 4.4, 4.9, 5.4], "epsilon_2": [0.0, 0.002, 0.027, 0.154, 0.379, 0.723, 1.0, 1.218, 1.474]}, "notes_on_the_results": {"remarks": ["HSE06's highest filled and lowest empty levels at Γ, which may be a defect's, lie 2.18, 2.53, 2.31, 1.99 eV apart in the cells. It puts the six levels on each side of the gap 1.14 eV further apart, on average, than r²SCAN does.", "Tauc's line is fitted to the cells' mean r²SCAN spectrum of independent electrons, raised by that much, where α is 30,000 to 200,000 cm⁻¹. α first reaches 10,000 cm⁻¹ at 2.90 eV and 100,000 cm⁻¹ at 4.40 eV.", "The cells' own indices are 2.079, 2.096, 2.082, 2.090, and those cells' mean density is 6.223 g/cm³."]}, "run_times": ["r²SCAN response to a field in our DFT code, 4 runs (98 to 100 atoms): 28 to 35 s each on one H100."]}